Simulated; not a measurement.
{"formula": "CaZn2Al4", "space_group": "Cmmm", "property": "Bader charges", "method": {"name": "r²SCAN, with Bader's analysis of the density", "program": "our DFT code", "known_error": "In our tests on over 100 crystals, our DFT code's and VASP's mean charges of an element differed by 0.01 e in the median, and by about 0.3 e at most, in perchlorates, where our DFT code's match a calculation with all the electrons."}, "notes": ["Sites are numbered by element in the order of the structure's list, and are given only where an element's atoms differ by 0.05 e or more.", "A Bader charge is not an oxidation state: in a salt it's usually smaller, and in an alloy it also counts how the atoms share the space.", "Our own script averages the atoms' charges, and gives any maximum of the density on a bond between two like atoms of a non-metal or metalloid to those atoms.", "Electrons between the atoms, as in an electride, count as an atom's unless the density has a maximum there."], "values": {"mean_charges_e": {"Ca": 1.38, "Zn": -1.23, "Al": 0.27}, "charges_of_unlike_sites_e": {"Al1": 0.2, "Al2": 0.33}, "mean_basin_volumes_Å3": {"Ca": 14.4, "Zn": 23.9, "Al": 16.4}}, "structure": {"cell": {"a": 4.05, "b": 15.108, "c": 4.175}, "sites": [["Ca", "2a", 0, 0, 0], ["Zn", "4j", 0, 0.4188, 0.5], ["Al", "4i", 0, 0.314, 0], ["Al", "4j", 0, 0.1853, 0.5]], "relaxed_in": "r²SCAN", "starting_structure": "a calculated one from the Alexandria database"}, "ground_state": {"method": "r²SCAN", "program": "our DFT code", "energy_above_hull_meV_per_atom": 44, "magnetic_order": "none"}, "run_times": {"this_property": ["Our DFT code, r²SCAN single point with Bader charges (7 atoms, 672 k-points): 19 s on 4 vCPUs (AMD EPYC)."]}}